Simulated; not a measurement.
{"formula": "K3Co2Cl2F5", "space_group": "Imm2", "property": "effective masses", "method": {"name": "r²SCAN+U without spin–orbit coupling or phonons, as the bare bands' conductivity masses, averaged over each edge's carriers at 300 K", "program": "The DFT code and BoltzTraP2 26.3.1"}, "notes": ["A carrier's mass is the harmonic mean over directions.", "The distance to the next band is the least at one k-point, among the states within 0.1 eV of the edge.", "The masses are averaged over magnetic domains.", "The moments are held in their order, which a real crystal may have lost at 300 K. Another order, even of nearly the same energy, can halve or double a heavy mass.", "Values are capped at 50 mₑ. A heavier mass is only rough, and the interpolation's noise can make it far too light.", "These masses can depend strongly on the U, and with the same U two codes differed by a quarter in one of our tests. Real carriers in such a crystal may hop as small polarons, which are left out.", "The remaining notes are on the crystal's structure and ground state.", "In our tests on five chlorides and bromides, the gap in r²SCAN with a U was up to 1.5 eV too narrow. We have tested no fluoride, whose gap may be several eV too narrow.", "r²SCAN+U can choose the wrong magnetic order, or give one to a crystal that really has none.", "With a U, an order of the d orbitals can distort a crystal far more than it really does."], "caution": "Some of these results are doubtful; see the notes after them.", "structure": {"cell": {"a": 4.181, "b": 23.121, "c": 4.182}, "sites": [["K", "2a", 0, 0, 0], ["K", "4d", 0, 0.1672, 0.0059], ["Co", "4d", 0, 0.4131, 0.0049], ["Cl", "4d", 0, 0.3087, 0.0042], ["F", "2b", 0, 0.5, 0.0097], ["F", "4d", 0, 0.0841, 0.5042], ["F", "4d", 0, 0.4159, 0.505]], "relaxed_in": "r²SCAN+U (U = 2.3 eV on Co)", "starting_structure": "a calculated one from the Alexandria database"}, "values": {"electron_mass_mₑ": "over 50", "electron_masses_by_direction_mₑ": {"along c": "over 50", "along a": "over 50", "along b": "over 50"}, "electron_density_of_states_mass_mₑ": 43, "effective_density_of_conduction_states_at_300_K_per_cm3": 7.2e+21, "distance_to_the_next_conduction_band_of_its_spin_eV": 0.0, "hole_mass_mₑ": 22, "hole_masses_by_direction_mₑ": {"along c": 16, "along a": 16, "along b": "over 50"}, "hole_density_of_states_mass_mₑ": 18, "effective_density_of_valence_states_at_300_K_per_cm3": 1.9e+21, "distance_to_the_next_valence_band_of_its_spin_eV": 0.0}, "ground_state": {"method": "r²SCAN+U", "program": "dft", "energy_above_hull_meV_per_atom": 8, "magnetic_order": "antiferromagnetic"}, "notes_on_the_results": {"notes": ["Electrons: 250 mₑ along c, 250 along a and 13000 along b, with a harmonic mean of 370. Their density-of-states mass, with all bands and valleys, is 43.3 mₑ. Two bands of one spin meet at the edge, to within 5 meV.", "Holes: 15.8 mₑ along c, 16.2 along a and 83 along b, with a harmonic mean of 21.8. Their density-of-states mass, with all bands and valleys, is 17.7 mₑ. Two bands of one spin meet at the edge, to within 5 meV.", "The magnetic cell is twice as large as the crystal's primitive cell. That folds the bands, so the next band can be the same one, brought from another wavevector.", "The remaining notes are on the crystal's structure and ground state.", "The crystal's structure is within 0.1 Å of space group I4/mmm.", "The crystal's relaxation began in space group I4/mmm with 12 atoms in the primitive cell, and didn't keep that symmetry."], "on_the_method": {"known_error": "We have no test on magnets or on bands as narrow as its electrons' and holes', whose masses depend strongly on the functional and the U, and whose real carriers often hop as small polarons."}}, "run_times": {"this_property": ["r²SCAN+U single point with band energies, 5 runs (24 atoms, 112 k-points, spin-polarised): from 65 s (bands at 1 k-point) to 7.5 min (bands at 320 k-points) on 16 vCPUs (Intel Xeon), summing to 15 min.", "BoltzTraP2, band interpolation and Boltzmann transport (24 atoms, 12 bands, 108 irreducible k-points): 5 s on 4 vCPUs (AMD EPYC).", "Together these used 4.1 vCPU-hours."]}}